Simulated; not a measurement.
{"formula": "Cr2Ni6Pd", "space_group": "C2/m", "property": "electric field gradients and quadrupole couplings", "method": {"name": "r²SCAN", "program": "our DFT code", "known_error": "In our tests on 74 crystals, none a known magnet or with a U, 83 quadrupole couplings lay typically 10% from the measured ones, but small ones can be far off, and in four salts with nearly degenerate d orbitals Fe's Mössbauer splittings were mostly 1.6 to 3 times too large."}, "notes": ["The gradients are for atoms at rest. Vzz is the tensor's principal value of largest size. A coupling is the size of eQVzz/h, for the isotope's tabulated quadrupole moment Q (Stone, IAEA, INDC(NDS)-0833, 2021). A site's number counts its element's sites in the structure's order.", "The gradient at Pd is what is left of large parts that cancel. In our repeats of gradients over 0.3 × 10²¹ V/m² that passed our other checks, our DFT code's and VASP's sizes differed by over a quarter at 3 of 36 sites of Pd and 12 of 55 of Pt.", "The gradients are those of the magnetic state, whose order, uneven filling of the orbitals or slight distortion can give a site a gradient or an asymmetry that the structure's symmetry forbids. Where it makes a site's atoms differ, the largest is given. An NQR line leaves out the hyperfine field of that order, which would split it.", "The remaining notes are on the crystal's structure and ground state.", "r²SCAN puts the magnetic metals Cr, Fe and Co too low in energy beside many of their compounds, so one that has been made can seem unstable, most of all where that element is among its competing phases.", "r²SCAN can give a metal moments that are too large, or that the real one lacks, and can choose the wrong order."], "caution": "Some of these results are doubtful; see the notes after them.", "values": {"sites": {"Cr": {"Vzz_1e21_V_per_m2": 0.83, "asymmetry": 0.57, "Vzz_axis": "at 44° to its shortest bond (to Ni)", "isotope": "53Cr", "quadrupole_coupling_size_MHz": 2.99, "highest_NQR_line_MHz": 1.58}, "Ni1": {"Vzz_1e21_V_per_m2": 1.44, "asymmetry": 0.36, "isotope": "61Ni", "quadrupole_coupling_size_MHz": 5.65, "highest_NQR_line_MHz": 2.88}, "Ni2": {"Vzz_1e21_V_per_m2": -2.46, "asymmetry": 0.99, "isotope": "61Ni", "quadrupole_coupling_size_MHz": 9.62, "highest_NQR_line_MHz": 5.54}, "Ni3": {"Vzz_1e21_V_per_m2": 1.09, "asymmetry": 0.7, "isotope": "61Ni", "quadrupole_coupling_size_MHz": 4.28, "highest_NQR_line_MHz": 2.31}, "Pd": {"Vzz_1e21_V_per_m2": -6.34, "asymmetry": 0.23, "isotope": "105Pd", "quadrupole_coupling_size_MHz": 101, "highest_NQR_line_MHz": 30.0}}}, "structure": {"cell": {"a": 8.053, "b": 3.562, "c": 7.608, "beta": 108.91}, "sites": [["Cr", "4i", 0.323, 0, 0.7667], ["Ni", "4i", 0.0031, 0, 0.3412], ["Ni", "4i", 0.3366, 0, 0.4485], ["Ni", "4i", 0.3352, 0, 0.1189], ["Pd", "2a", 0, 0, 0]], "relaxed_in": "r²SCAN", "starting_structure": "a calculated one from the Alexandria database"}, "ground_state": {"method": "r²SCAN", "program": "our DFT code", "energy_above_hull_meV_per_atom": 75, "magnetic_order": "antiferromagnetic"}, "notes_on_the_results": {"notes": ["By Löwdin's projections, Cr's d orbitals hold 5.09 electrons, and dxy + dx²−y² − (dxz + dyz)/2 − dz² is +0.01, with z along the axis of Vzz. These counts move charge from anions to cations, so they compare only between sites with like neighbours, and to about 0.03 electron. A positive imbalance makes Vzz more positive, but uneven p orbitals, which aren't counted, often outweigh it.", "The gradient at Ni1, Ni2 and Ni3 is less sure than the known error says. In our repeats of gradients over 0.3 × 10²¹ V/m² that passed our other checks, our DFT code's and VASP's sizes differed by over a quarter at 17 of 48 sites of Ni and 12 of 44 of Ir, against 4% of all others.", "At Ni1, Ni2, Ni3 and Pd, a coarser mesh of k-points may change the gradient by up to a quarter, or by 0.04 × 10²¹ V/m² where it is small.", "Where the asymmetry is near 1, Vzz's sign and axis say little."]}, "run_times": {"this_property": ["Our DFT code, r²SCAN single point with electric field gradients, 2 runs (18 atoms, spin-polarised): 3.2 min (432 k-points) and 6.1 min (882 k-points) on 16 vCPUs (AMD EPYC).", "Our DFT code, r²SCAN single point (18 atoms, 432 k-points, spin-polarised): 3.2 min on 16 vCPUs (AMD EPYC).", "Together these used 3.3 vCPU-hours."]}}